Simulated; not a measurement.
{"formula": "CaIn", "space_group": "I4/mmm", "property": "relaxed structure and formation energy", "method": {"name": "r²SCAN", "program": "dft", "known_error": "On alloys and other crystals with few anions or none in our tests, it missed measured formation enthalpies by 0.05 eV per atom and volumes by 1.5% on average."}, "notes": ["A learned potential took the relaxation's first steps, and DFT finished it. No distortion of lower symmetry was looked for, except any that an order of spins or orbitals brings, so the crystal may be unstable against one.", "The hull is built from a list of measured and predicted phases of these elements, in the same method. Most of those were relaxed by a learned potential and then loosely by DFT, which in a few left the potential's cell as it was.", "The states at the Fermi level are averaged over about 0.1 eV.", "A label such as Ca1 counts that element's sites, in the structure's order.", "The formation energy is relative to fcc Ca and tetragonal In."], "structure": {"cell": {"a": 7.36, "c": 8.34}, "sites": [["Ca", "4d", 0, 0.5, 0.25], ["Ca", "4e", 0, 0, 0.2077], ["In", "8h", 0.2822, 0.2822, 0]], "relaxed_in": "r²SCAN", "before_relaxation": {"source": "a calculated one from the Materials Project", "space_group": "I4/mmm", "cell": {"a": 7.348, "c": 8.426}, "sites": [["Ca", "4d", 0, 0.5, 0.25], ["Ca", "4e", 0, 0, 0.2068], ["In", "8h", 0.2832, 0.2832, 0]]}}, "values": {"formation_energy_eV_per_atom": -0.586, "energy_above_hull_meV_per_atom": 0, "cohesive_energy_eV_per_atom": 2.83, "band_gap_eV": 0.0, "states_at_fermi_level_per_eV_per_atom": 0.39, "unenhanced_sommerfeld_coefficient_mJ_per_K2_per_mol_of_atoms": 0.93, "density_g_per_cm3": 4.55, "volume_Å3_per_atom": 28.24, "magnetic_order": "none", "dimensions_of_bonding": 3, "is_polar": false, "nearest_neighbours_Å": {"In–In": 3.21, "Ca–In": 3.33}, "neighbours": {"Ca1": "8 In at 3.35 Å and 4 Ca at 3.70 Å", "Ca2": "8 In (4 at 3.33 and 4 at 3.41 Å) and 5 Ca (1 at 3.46 and 4 at 3.70 Å)", "In": "2 In at 3.21 Å and 8 Ca (2 at 3.33, 4 at 3.35 and 2 at 3.41 Å)"}, "lowest_mixture_of_other_formulas": [{"formula": "Ca13In14", "space_group": "C2/m", "share_of_atoms": 0.844, "formation_energy_eV_per_atom": -0.549, "structure_is_by_analogy": true}, {"formula": "Ca3In2", "space_group": "P4_2/mnm", "share_of_atoms": 0.156, "formation_energy_eV_per_atom": -0.499, "structure_is_from": "Alexandria"}], "energy_above_that_mixture_meV_per_atom": -45}, "notes_on_the_results": {"notes": ["Another structure of this formula, one from the Materials Project in space group Pm-3m, lies 8 meV per atom above the crystal.", "The relaxed crystal is itself among the listed phases, one from the Materials Project, and the Materials Project or the COD lists a sample in its space group.", "No moments survive from a start with parallel spins."]}, "run_times": {"relaxation_and_ground_state": ["r²SCAN single point, 4 runs (8 atoms): from 3 s (192 k-points, light settings) to 8 s (192 k-points, spin-polarised, light settings) on 4 vCPUs (AMD EPYC), summing to 26 s.", "r²SCAN relaxation (8 atoms, 192 k-points, 6 steps): 21 s on 4 vCPUs (AMD EPYC).", "r²SCAN single point with band energies (8 atoms, 192 k-points, bands at 106 k-points): 12 s on 4 vCPUs (AMD EPYC).", "Together these used 3.9 vCPU-minutes."]}}